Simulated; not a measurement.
{"formula": "Eu2SiO4", "space_group": "Pnma", "property": "orbital make-up of the electronic states", "method": {"name": "r²SCAN, with Löwdin's projections of the states", "program": "our DFT code", "known_error": "In our tests on 61 crystals, our DFT code and VASP agreed within 0.05 eV on a centre and 1 point on a share nine times in ten, but another choice of orbitals often changes a share by 10 to 60% of itself, and typically moves a centre by 0.1 eV, or by 0.3 for an early metal's d and 0.7 for a metal's p."}, "notes": ["Our DFT code projects the states on free atoms' orbitals, made orthogonal by Löwdin's method, and our own script averages over energy, so counts and shares are approximate.", "A shell's centre is the mean energy of the middle 80% of its filled states, over all its element's atoms, and its marks are the means around their 10% and 90% points. Its count includes its share of the bonds, so a formally empty shell has one too.", "What a shell has below the lowest energy that is counted, as in the 2s bands of N, O and F, is left out, so its count can be short.", "Energies are from the valence-band top, and states are counted down to −12 eV. A shell may have gaps between its marks, so its centre is a mean and needn't be a level. Weight in a distant band can pull a mark far out, and the centre too.", "The shares of the highest filled and the lowest empty state are means over any states that are degenerate with them. Those within 0.3 eV can differ, since a flatter band nearby can outweigh that state.", "The d shell of Eu is wide enough to take in part of the neighbours' states, so its weight in the filled states can be too high.", "These states are calculated without spin–orbit coupling, which would split Eu 4f.", "The remaining notes are on the crystal's structure and ground state.", "r²SCAN can make the volume of a compound of divalent Eu 5% too small.", "r²SCAN puts europium's filled 4f states too high, so the real gap may be much wider than r²SCAN's.", "r²SCAN can choose the wrong magnetic order, or give one to a crystal that really has none."], "caution": "Some of these results are doubtful; see the notes after them.", "values": {"filled_shells": {"Eu 5d": {"electrons_per_atom": 0.8, "centre_eV": -6.77, "lower_mark_eV": -8.8, "upper_mark_eV": -3.9}, "Eu 4f": {"electrons_per_atom": 7.0, "centre_eV": -0.43, "lower_mark_eV": -0.8, "upper_mark_eV": -0.1}, "Si 3p": {"electrons_per_atom": 0.9, "centre_eV": -8.16, "lower_mark_eV": -8.6, "upper_mark_eV": -7.2}, "O 2p": {"electrons_per_atom": 5.0, "centre_eV": -6.57, "lower_mark_eV": -8.8, "upper_mark_eV": -5.1}}, "shares_within_0.3_eV_of_the_valence_band_top_percent": {"Eu 4f": 98, "Eu 5d": 1, "O 2p": 1}, "shares_within_0.3_eV_of_the_conduction_band_bottom_percent": {"Eu 5d": 18, "Eu 4f": 8, "O 2p": 3, "Si 3p": 1, "the rest": 69}, "shares_of_the_highest_filled_state_percent": {"Eu 4f": 97, "O 2p": 2}, "shares_of_the_lowest_empty_state_percent": {"Eu 5d": 14, "Eu 4f": 12, "O 2p": 1, "Si 3p": 1, "the rest": 72}, "other_spins_edge_below_the_valence_band_top_eV": 4.76, "other_spins_edge_above_the_conduction_band_bottom_eV": 0.62, "top_and_bottom_have_opposite_spins": false}, "structure": {"cell": {"a": 7.063, "b": 5.543, "c": 9.822}, "sites": [["Eu", "4c", 0.0073, 0.25, 0.1965], ["Eu", "4c", 0.3462, 0.25, 0.927], ["Si", "4c", 0.278, 0.25, 0.5779], ["O", "4c", 0.0072, 0.25, 0.9226], ["O", "4c", 0.1901, 0.25, 0.4225], ["O", "8d", 0.1931, 0.0092, 0.6506]], "relaxed_in": "r²SCAN", "starting_structure": "a calculated one from the Materials Project"}, "ground_state": {"method": "r²SCAN", "program": "our DFT code", "energy_above_hull_meV_per_atom": 10, "magnetic_order": "ferromagnetic"}, "notes_on_the_results": {"notes": ["The rest of the states lies in shells that aren't named, such as most elements' outer s, or in no orbital, as between the atoms. At the conduction-band bottom it is so large that the named shells are a poor description. Most metals' empty p shells aren't projected on, so their neighbours' counts and shares take in part of that weight.", "The remaining notes are on the crystal's structure and ground state.", "The crystal lies 10 meV per atom above another structure of this formula, one from the Materials Project in space group P2_1/c."]}, "run_times": {"this_property": ["Our DFT code, r²SCAN single point with density of states (28 atoms, 72 k-points, 480-point k-mesh for the density of states, spin-polarised): 2.1 min on 16 vCPUs (AMD EPYC)."]}}